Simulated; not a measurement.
{"formula": "TbInO3", "space_group": "P6_3cm", "property": "an insulator's quasiparticle gap, as photoemission measures it", "method": {"name": "G₀W₀, starting from the crystal as relaxed in r²SCAN", "program": "dft", "settings": {"start": "HSE06"}, "as_run": ["G₀W₀ from HSE06, by the DFT code, on the structure that r²SCAN relaxed in the DFT code, with the screening's full dependence on frequency and without spin–orbit coupling or phonons."], "by_quantity": ["band gap, least direct gap: G₀W₀ from HSE06"], "in_general": "One step of many-body perturbation theory corrects a starting functional's band edges for screened exchange and correlation. Excitons, phonons and spin–orbit coupling, which usually lower absorption edges, are left out. Started from r²SCAN it averaged 0.1 eV above 24 simple solids' measured gaps, and started from HSE06 0.3, scattering by 0.2. From r²SCAN, shallow filled d levels left gaps too narrow, by 1.4 eV in CuCl and 0.5 in ZnO, probably partly because our basis is incomplete. The DFT code calculates the quasiparticle levels. Our own scripts extrapolate them in plane waves and k-points, interpolate the corrections onto the crystal's denser bands, and for heavy atoms may estimate spin–orbit coupling from its effect in r²SCAN.", "caveats": ["Our PAW files hold the 4f electrons of Tb in the core, as those of a trivalent ion, so its 4f moments and levels are left out unless a method treats that shell by name."]}, "notes": ["G₀W₀ from HSE06, by the DFT code, on the structure that r²SCAN relaxed in the DFT code, with the screening's full dependence on frequency and without spin–orbit coupling or phonons.", "The 4f electrons of Tb are held in the core, so this is the gap between the other bands, and any 4f level inside it is missed. There is no harder PAW file with that core, so every run has the usual one for Tb. Spin–orbit coupling on In can narrow the gap by tenths of an eV or more where its p or d states form a band edge, above all a degenerate one, and any change that the coupling has been found to make in this crystal's gap by another method is a guide to how much."], "structure": {"cell": {"a": 6.312, "c": 12.279}, "sites": [["Tb", "2a", 0, 0, 0], ["Tb", "4b", "1/3", "2/3", 0.0374], ["In", "6c", 0.3335, 0, 0.2712], ["O", "2a", 0, 0, 0.3027], ["O", "4b", "1/3", "2/3", 0.2429], ["O", "6c", 0.3053, 0, 0.1004], ["O", "6c", 0.3626, 0, 0.4402]], "relaxed_in": "r²SCAN", "starting_structure": "a measured one from the Crystallography Open Database"}, "values": {"band_gap_by_G₀W₀_from_HSE06_in_eV": 4.37, "least_direct_gap_by_G₀W₀_from_HSE06_in_eV": 4.69, "excess_of_the_least_direct_gap_over_the_band_gap_by_G₀W₀_from_HSE06_in_eV": 0.31}, "notes_on_the_results": {"notes": ["Band gap by G₀W₀: 4.37 eV, indirect, from a point near k = (0.41, 0, 0) to Γ. The least direct gap is 4.69 eV, at Γ. Here k is in the reciprocal axes of the conventional cell.", "In HSE06, G₀W₀'s two edge states lie 3.52 eV apart. With bare exact exchange in place of HSE06's exchange and correlation they would lie 11.0 eV apart, so screening takes back 6.7 eV. The quasiparticles' weights Z are 0.79 at the top and 0.85 at the bottom.", "Convergence: 18 k-points, with the screening and the empty bands cut off at 100 eV, give an unconverged 3.98 eV. Extrapolating the mesh, from 4 and 18 points, changes that by −0.01 eV. Extrapolating the basis, by runs with harder PAW files and cutoffs of up to 260 eV on a coarser mesh, from r²SCAN, and by a remainder that is fitted to higher cutoffs in small cells, changes it by +0.40 eV. The numerical error is about ±0.08 eV, mostly from the basis."], "on_the_method": {"caveats": ["The numerical error is about ±0.08 eV, mostly from the basis."], "uncertainty_of_the_calculation": {"band gap": "0.08 eV"}}}, "run_times": {"this_calculation": ["G₀W₀@HSE06 quasiparticle energies with their ground state (30 atoms, 4 k-points, 1,088 bands, 100 eV screening cutoff): 87 s on 4 vCPUs (AMD EPYC).", "G₀W₀@HSE06 quasiparticle energies with their ground state (30 atoms, 18 k-points, 1,088 bands, 100 eV screening cutoff): 9.2 min on 16 vCPUs (AMD EPYC).", "G₀W₀@r²SCAN quasiparticle energies with their ground state, 2 runs (30 atoms, 4 k-points): 29 s (1,088 bands, 100 eV screening cutoff) and 59 s (1,185 bands, 105 eV screening cutoff) on 4 vCPUs (AMD EPYC).", "G₀W₀@r²SCAN quasiparticle energies with their ground state (30 atoms, 4 k-points, 2,189 bands, 165 eV screening cutoff): 2.4 min on 16 vCPUs (Intel Xeon).", "G₀W₀@r²SCAN quasiparticle energies with their ground state (30 atoms, 4 k-points, 4,183 bands, 260 eV screening cutoff): 1.9 min on 60 vCPUs (AMD EPYC).", "r²SCAN single point with band energies (30 atoms, 32 k-points, bands at 3 k-points): 17 s on 4 vCPUs (AMD EPYC).", "Together these used 5.2 vCPU-hours."]}}